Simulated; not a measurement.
{"formula": "Na3U3TaN8", "space_group": "R-3m", "property": "relaxed structure and formation energy", "method": {"name": "r²SCAN", "program": "dft", "known_error": "On compounds of Pa to Cm in our tests, with or without rVV10, it missed over 50 measured formation enthalpies by 0.07 to 0.08 eV per atom and 147 volumes by 2.2% on average. Its competing phases and elements may have used any of our builds. Put on one zero, their energies agreed within 0.13 meV per atom in nine of ten, but about one magnetic run in fifty ended in another state."}, "notes": ["A learned potential took the relaxation's first steps, and DFT finished it. No distortion of lower symmetry was looked for, except any that an order of spins or orbitals brings, so the crystal may be unstable against one.", "The values with spin–orbit coupling rest on a further run, with no atom moved and the spins started along c. All the others leave it out. With Pa to Cm we haven't tested the coupling's effect on the formation energy against measurement, and it can differ much between functionals and between programs.", "The hull is built from a list of measured and predicted phases of these elements, in the same method. Most of those were relaxed by a learned potential and then loosely by DFT, which in a few left the potential's cell as it was.", "In our tests the cohesive energies of 22 transition metals missed by 0.4 eV per atom on average, and a compound carries its elements' errors in proportion.", "In our tests the cohesive energies of Th to Cm missed by up to 1 eV per atom.", "A label such as N1 counts that element's sites, in the structure's order.", "The formation energy is relative to bcc Na, α-U, bcc Ta and N₂ molecules.", "Our list of phases has no other structure of this formula, so none was compared.", "A partly filled 5f shell has several states in r²SCAN, and a calculation can end in one that is up to 0.1 eV per atom above the lowest, with another gap and another ranking of the magnetic orders. In our tests against measurement, r²SCAN bound U₂N₃ too strongly, by 0.12 to 0.15 eV per atom, though it had UN's formation energy right.", "The moments on uranium are the spins alone, without the orbital moment, which opposes the spin and is usually as large or larger. The real moments on uranium, and their order, may be quite different, or they may vanish.", "Uranium has no stable isotope, so this crystal is radioactive.", "Its gap is called direct or indirect in the zone of the magnetic cell, which is twice as large as the crystal's primitive cell and folds its bands. r²SCAN puts the filled 5f levels of uranium too high and the empty ones too low, so the real gap may be much wider than r²SCAN's.", "Its two gaps alone don't show whether spin–orbit coupling has inverted the bands.", "With spin–orbit coupling a gap in r²SCAN is usually too narrow, unless the bands are inverted, so it needn't be nearer the real one than the gap without.", "r²SCAN can choose the wrong magnetic order, or give one to a crystal that really has none."], "values": {"formation_energy_eV_per_atom": -1.193, "energy_above_hull_meV_per_atom": 96, "cohesive_energy_eV_per_atom": 5.59, "band_gap_eV": 0.59, "gap_is_direct": true, "least_direct_gap_eV": 0.59, "density_g_per_cm3": 7.9, "volume_Å3_per_atom": 15.08, "magnetic_order": "antiferromagnetic", "kind_of_order_is_decided_in_this_method": true, "net_moment_μB_per_formula_unit": 0.0, "formation_energy_with_spin_orbit_eV_per_atom": -1.23, "band_gap_with_spin_orbit_eV": 0.35, "dimensions_of_bonding": 3, "is_polar": false, "nearest_neighbours_Å": {"Ta–N": 2.13, "U–N": 2.23, "Na–N": 2.64}, "neighbours": {"Na": "6 N (2 at 2.64 and 4 at 2.65 Å) [NaN₆ octahedron, angles 76 to 104°]", "U": "6 N (2 at 2.23 and 4 at 2.24 Å), 4 U at 3.40 Å and 2 Ta at 3.40 Å [UN₆ octahedron, angles 76 to 104°]", "Ta": "6 N at 2.13 Å and 6 U at 3.40 Å [TaN₆ octahedron, angles 80 to 100°]", "N1": "3 U at 2.23 Å and 3 Na at 2.64 Å", "N2": "1 Ta at 2.13 Å, 2 U at 2.24 Å and 2 Na at 2.65 Å"}, "shortest_distances_of_other_pairs_Å": {"Na–Na": 3.4, "Na–U": 3.44, "Na–Ta": 3.44}, "lowest_mixture_of_other_formulas": [{"formula": "NaUN2", "space_group": "R-3m", "share_of_atoms": 0.533, "formation_energy_eV_per_atom": -1.274, "structure_is_from": "Alexandria"}, {"formula": "NaTaN2", "space_group": "R-3m", "share_of_atoms": 0.267, "formation_energy_eV_per_atom": -1.116, "structure_is_from": "the Materials Project"}, {"formula": "UN2", "space_group": "Fm-3m", "share_of_atoms": 0.2, "formation_energy_eV_per_atom": -1.558, "structure_is_from": "the Materials Project"}], "energy_above_that_mixture_meV_per_atom": 96}, "structure": {"cell": {"a": 6.792, "c": 16.988}, "sites": [["Na", "9d", 0.5, 0, 0.5], ["U", "9e", 0.5, 0, 0], ["Ta", "3a", 0, 0, 0], ["N", "6c", 0, 0, 0.2703], ["N", "18h", 0.1597, 0.8403, 0.0591]], "relaxed_in": "r²SCAN", "before_relaxation": {"source": "a calculated one from the Alexandria database", "space_group": "R-3m", "cell": {"a": 6.799, "c": 17.2}, "sites": [["Na", "9d", 0.5, 0, 0.5], ["U", "9e", 0.5, 0, 0], ["Ta", "3a", 0, 0, 0], ["N", "6c", 0, 0, 0.2706], ["N", "18h", 0.1609, 0.8391, 0.0585]]}}, "notes_on_the_results": {"notes": ["Through its 6 N, Na shares edges with 4 Na, 4 U and 2 Ta, and corners with 6 U. Through its 6 N, U shares edges with 4 Na, 4 U and 2 Ta, and corners with 6 Na. Through its 6 N, Ta shares edges with 6 Na and 6 U.", "In its magnetic order, a distortion strains the crystal by up to 0.4% and shifts atoms by up to 0.06 Å, which is averaged out in the structure that is given. Before that averaging, 1/3 of U has 6 N (2 at 2.19 and 4 at 2.21 Å) and 2/3 has 6 N (2 at 2.24, 2 at 2.26 and 2 at 2.27 Å)."]}, "run_times": {"relaxation_and_ground_state": ["The learned potential PET-OMat, first guess at the structure, which DFT may not use (15 atoms): 8 s on 4 vCPUs (Intel Xeon).", "r²SCAN single point, 2 runs (15 atoms): 8 s (50 k-points, spin-polarised) and 12 s (6×6×6 k-mesh, light settings) on 4 vCPUs.", "r²SCAN single point, 11 runs (spin-polarised): from 10 s to 2.4 min (both of those: 30 atoms, 108 k-points, light settings) on 16 vCPUs, summing to 8.6 min.", "r²SCAN relaxation, 7 runs (spin-polarised): from 1.7 min (15 atoms, 6×6×6 k-mesh, 5 steps) to 10 min (30 atoms, 256 k-points, 2 steps) on 16 vCPUs, summing to 41 min.", "r²SCAN single point with band energies, 3 runs (30 atoms, spin-polarised): from 74 s (30 k-points, bands at 11 k-points) to 3.4 min (256 k-points, bands at 78 k-points) on 16 vCPUs (Intel Xeon), summing to 6.2 min.", "r²SCAN+SOC single point with band energies, 2 runs (30 atoms, 30 k-points): 72 s (bands at 11 k-points) and 3.8 min (with a search for the band edges over many further k-points) on 16 vCPUs (Intel Xeon).", "Together these used 16 vCPU-hours."]}}